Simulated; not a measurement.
{"series": "W adatoms on Mo(110), with a solute in a quarter of its top layer", "what_changes": "the solute", "about": "These values are gathered from the members' own records, and the series may have further members that aren't given here. A pair of members is compared in the methods that have both. The methods disagree on it if two put it in opposite orders, each by more than any stated margin, and it's otherwise too close to tell if one is within that margin. Signs are counted likewise. A percentage is null where the mean size is within the margin. Agreement between methods doesn't show that they're right.", "quantities": [{"quantity": "barrier for hopping, in the easiest direction, in eV", "methods_and_checks": [{"for": ["none"], "about": "Plane-wave PAW in the DFT code. Sites and paths were searched on a learned potential that was corrected to each member's first method, and were converged in every semilocal one, while any hybrid's values are single points. A barrier for hopping is the highest saddle on the lowest route that was found from the adatom's lowest site to a copy of it, less that site's energy. On flat faces, mostly of metals, r²SCAN+rVV10's barriers have a median error of 26% against 87 measurements, which misses our mark of 20%."}, {"for": ["Mg", "Al", "Si", "Ti", "Cr", "Mn", "Co", "Ni", "Cu", "Zn", "Ga", "Ge", "Zr", "Ru", "Pd", "Ag", "In", "Sn", "Ta", "W", "Ir", "Pt", "Au", "Pb"], "about": "Plane-wave PAW in the DFT code. Sites and paths were searched on a learned potential that was corrected to each member's first method, and were converged in every semilocal one, while any hybrid's values are single points. A barrier for hopping is the highest saddle on the lowest route that was found from the adatom's lowest site to a copy of it, less that site's energy. On flat faces, mostly of metals, r²SCAN+rVV10's barriers have a median error of 26% against 87 measurements, which misses our mark of 20%. No strained, capped, alloyed or partly covered metal was among them."}], "members": [{"member": "none", "r²SCAN+rVV10": 0.713, "PBEsol": 0.712, "RPBE": 0.677}, {"member": "Mg", "r²SCAN+rVV10": 2.335, "PBEsol": 2.348, "RPBE": 2.2}, {"member": "Al", "r²SCAN+rVV10": 1.571, "PBEsol": 1.654, "RPBE": 1.529}, {"member": "Si", "r²SCAN+rVV10": 1.103, "PBEsol": 1.047, "RPBE": 0.974}, {"member": "Ti", "r²SCAN+rVV10": 1.349, "PBEsol": 1.334, "RPBE": 1.308}, {"member": "Cr", "PBEsol": 1.309, "r²SCAN+rVV10": 0.984, "RPBE": 1.106}, {"member": "Mn", "PBEsol": 1.316, "r²SCAN+rVV10": 0.596, "RPBE": 0.893}, {"member": "Co", "PBEsol": 1.477, "r²SCAN+rVV10": 1.036, "RPBE": 1.148}, {"member": "Ni", "note": "Its own record lists a doubt.", "r²SCAN+rVV10": 1.327, "PBEsol": 1.31, "RPBE": 1.115}, {"member": "Cu", "r²SCAN+rVV10": 1.077, "PBEsol": 1.127, "RPBE": 1.17}, {"member": "Zn", "r²SCAN+rVV10": 1.637, "PBEsol": 1.687, "RPBE": 1.703}, {"member": "Ga", "r²SCAN+rVV10": 1.522, "PBEsol": 1.552, "RPBE": 1.522}, {"member": "Ge", "r²SCAN+rVV10": 1.063, "PBEsol": 1.057, "RPBE": 1.001}, {"member": "Zr", "r²SCAN+rVV10": 2.188, "PBEsol": 2.115, "RPBE": 2.025}, {"member": "Ru", "r²SCAN+rVV10": 1.179, "PBEsol": 1.214, "RPBE": 1.082}, {"member": "Pd", "r²SCAN+rVV10": 1.289, "PBEsol": 1.315, "RPBE": 1.346}, {"member": "Ag", "note": "Its own record lists a doubt, and the adatom is only metastable on the surface. A rearranged structure has an adsorption energy of -8.93 eV in r²SCAN+rVV10.", "r²SCAN+rVV10": 1.709, "PBEsol": 1.704, "RPBE": 1.445}, {"member": "In", "r²SCAN+rVV10": 2.289, "PBEsol": 2.244, "RPBE": 2.126}, {"member": "Sn", "r²SCAN+rVV10": 2.071, "PBEsol": 2.059, "RPBE": 1.943}, {"member": "Ta", "r²SCAN+rVV10": 1.319, "PBEsol": 1.33, "RPBE": 1.265}, {"member": "W", "r²SCAN+rVV10": 0.79, "PBEsol": 0.794, "RPBE": 0.752}, {"member": "Ir", "r²SCAN+rVV10": 1.384, "PBEsol": 1.373, "RPBE": 1.266}, {"member": "Pt", "r²SCAN+rVV10": 1.194, "PBEsol": 1.26, "RPBE": 1.179}, {"member": "Au", "note": "Its own record lists a doubt, and the adatom is only metastable on the surface. A rearranged structure has an adsorption energy of -8.58 eV in r²SCAN+rVV10.", "r²SCAN+rVV10": 1.493, "PBEsol": 1.506, "RPBE": 1.31}, {"member": "Pb", "note": "Its own record lists a doubt, and the adatom is only metastable on the surface. A rearranged structure has an adsorption energy of -8.38 eV in r²SCAN+rVV10.", "r²SCAN+rVV10": 1.93, "PBEsol": 1.91, "RPBE": 1.771}], "agreement": {"margin": 0.02, "all methods": {"on_each_member's_sign": {"agree": 25, "disagree": 0}, "on_each_pair's_order": {"agree": 249, "disagree": 36, "too_close_to_tell": 15}}, "PBEsol against r²SCAN+rVV10": {"on_each_member's_sign": {"agree": 25, "disagree": 0}, "on_each_pair's_order": {"agree": 261, "disagree": 23, "too_close_to_tell": 16}, "mean_difference": 0.0642, "mean_absolute_difference_as_percent_of_the_mean_size": 6.1, "mean_absolute_difference_in_changes_between_members_as_percent_of_their_mean_size": 26.4}, "RPBE against r²SCAN+rVV10": {"on_each_member's_sign": {"agree": 25, "disagree": 0}, "on_each_pair's_order": {"agree": 269, "disagree": 23, "too_close_to_tell": 8}, "mean_difference": -0.0517, "mean_absolute_difference_as_percent_of_the_mean_size": 7.9, "mean_absolute_difference_in_changes_between_members_as_percent_of_their_mean_size": 25.8}}}, {"quantity": "adsorption energy, in eV", "methods_and_checks": ["Plane-wave PAW in the DFT code. Sites and paths were searched on a learned potential that was corrected to each member's first method, and were converged in every semilocal one, while any hybrid's values are single points. An adsorption energy is from the clean slab and the free atom, and is negative where the atom binds. Against 26 measured adsorption energies of metal atoms, nearly all on metals, r²SCAN+rVV10's median error is 26% (0.53 eV; always guessing the measured median gives 15%), and it binds too strongly in 21. That misses our mark of 10%."], "members": [{"member": "none", "r²SCAN+rVV10": -6.472, "PBEsol": -7.308, "RPBE": -6.059}, {"member": "Mg", "r²SCAN+rVV10": -6.651, "PBEsol": -7.49, "RPBE": -6.248}, {"member": "Al", "r²SCAN+rVV10": -6.214, "PBEsol": -7.112, "RPBE": -5.848}, {"member": "Si", "r²SCAN+rVV10": -6.072, "PBEsol": -6.942, "RPBE": -5.676}, {"member": "Ti", "r²SCAN+rVV10": -6.484, "PBEsol": -7.314, "RPBE": -6.091}, {"member": "Cr", "PBEsol": -7.724, "r²SCAN+rVV10": -6.553, "RPBE": -6.336}, {"member": "Mn", "PBEsol": -7.699, "r²SCAN+rVV10": -6.16, "RPBE": -6.098}, {"member": "Co", "PBEsol": -7.786, "r²SCAN+rVV10": -6.603, "RPBE": -6.283}, {"member": "Ni", "note": "Its own record lists a doubt.", "r²SCAN+rVV10": -6.756, "PBEsol": -7.604, "RPBE": -6.211}, {"member": "Cu", "r²SCAN+rVV10": -6.344, "PBEsol": -7.229, "RPBE": -5.958}, {"member": "Zn", "r²SCAN+rVV10": -6.374, "PBEsol": -7.245, "RPBE": -5.989}, {"member": "Ga", "r²SCAN+rVV10": -6.044, "PBEsol": -6.952, "RPBE": -5.686}, {"member": "Ge", "r²SCAN+rVV10": -5.609, "PBEsol": -6.492, "RPBE": -5.223}, {"member": "Zr", "r²SCAN+rVV10": -6.599, "PBEsol": -7.423, "RPBE": -6.19}, {"member": "Ru", "r²SCAN+rVV10": -6.745, "PBEsol": -7.621, "RPBE": -6.285}, {"member": "Pd", "r²SCAN+rVV10": -6.409, "PBEsol": -7.301, "RPBE": -6.015}, {"member": "Ag", "note": "Its own record lists a doubt, and the adatom is only metastable on the surface. A rearranged structure has an adsorption energy of -8.93 eV in r²SCAN+rVV10.", "r²SCAN+rVV10": -6.513, "PBEsol": -7.395, "RPBE": -6.094}, {"member": "In", "r²SCAN+rVV10": -6.175, "PBEsol": -7.045, "RPBE": -5.781}, {"member": "Sn", "r²SCAN+rVV10": -5.612, "PBEsol": -6.524, "RPBE": -5.27}, {"member": "Sb", "note": "Its own record lists a doubt, and the adatom is only metastable on the surface. A rearranged structure has an adsorption energy of -8.80 eV in r²SCAN+rVV10.", "r²SCAN+rVV10": -5.246, "PBEsol": -6.106, "RPBE": -4.993}, {"member": "Ta", "r²SCAN+rVV10": -6.535, "PBEsol": -7.349, "RPBE": -6.12}, {"member": "W", "r²SCAN+rVV10": -6.581, "PBEsol": -7.378, "RPBE": -6.145}, {"member": "Ir", "r²SCAN+rVV10": -6.861, "PBEsol": -7.721, "RPBE": -6.395}, {"member": "Pt", "r²SCAN+rVV10": -6.676, "PBEsol": -7.568, "RPBE": -6.219}, {"member": "Au", "note": "Its own record lists a doubt, and the adatom is only metastable on the surface. A rearranged structure has an adsorption energy of -8.58 eV in r²SCAN+rVV10.", "r²SCAN+rVV10": -6.476, "PBEsol": -7.366, "RPBE": -6.05}, {"member": "Pb", "note": "Its own record lists a doubt, and the adatom is only metastable on the surface. A rearranged structure has an adsorption energy of -8.38 eV in r²SCAN+rVV10.", "r²SCAN+rVV10": -5.543, "PBEsol": -6.47, "RPBE": -5.232}, {"member": "Bi", "note": "Its own record lists a doubt, and the adatom is only metastable on the surface. A rearranged structure has an adsorption energy of -8.70 eV in r²SCAN+rVV10.", "r²SCAN+rVV10": -5.301, "PBEsol": -6.118, "RPBE": -4.967}], "agreement": {"margin": 0.02, "all methods": {"on_each_member's_sign": {"agree": 27, "disagree": 0}, "on_each_pair's_order": {"agree": 300, "disagree": 32, "too_close_to_tell": 19}}, "PBEsol against r²SCAN+rVV10": {"on_each_member's_sign": {"agree": 27, "disagree": 0}, "on_each_pair's_order": {"agree": 306, "disagree": 27, "too_close_to_tell": 18}, "mean_difference": -0.914, "mean_absolute_difference_as_percent_of_the_mean_size": 14.5, "mean_absolute_difference_in_changes_between_members_as_percent_of_their_mean_size": 24.7}, "RPBE against r²SCAN+rVV10": {"on_each_member's_sign": {"agree": 27, "disagree": 0}, "on_each_pair's_order": {"agree": 316, "disagree": 19, "too_close_to_tell": 16}, "mean_difference": 0.376, "mean_absolute_difference_as_percent_of_the_mean_size": 6.0, "mean_absolute_difference_in_changes_between_members_as_percent_of_their_mean_size": 18.6}}}, {"quantity": "barrier for exchange with a surface atom, in eV", "methods_and_checks": ["Plane-wave PAW in the DFT code. Sites and paths were searched on a learned potential that was corrected to each member's first method, and were converged in every semilocal one, while any hybrid's values are single points. In an exchange the adatom takes a surface atom's place, and that atom becomes the adatom. On flat faces, mostly of metals, r²SCAN+rVV10's barriers have a median error of 26% against 87 measurements, which misses our mark of 20%. No strained, capped, alloyed or partly covered metal was among them."], "members": [{"member": "Mg", "r²SCAN+rVV10": 2.188, "PBEsol": 2.129, "RPBE": 2.038}, {"member": "Si", "r²SCAN+rVV10": 0.768, "PBEsol": 0.74, "RPBE": 0.676}, {"member": "Cr", "PBEsol": 1.632, "r²SCAN+rVV10": 2.1, "RPBE": 1.872}, {"member": "Mn", "PBEsol": 1.356, "r²SCAN+rVV10": 2.157, "RPBE": 1.723}, {"member": "Co", "PBEsol": 0.945, "r²SCAN+rVV10": 1.351, "RPBE": 1.113}, {"member": "Ni", "note": "Its own record lists a doubt.", "r²SCAN+rVV10": 1.153, "PBEsol": 1.123, "RPBE": 1.166}, {"member": "Cu", "r²SCAN+rVV10": 1.13, "PBEsol": 1.008, "RPBE": 0.999}, {"member": "Zn", "r²SCAN+rVV10": 1.2, "PBEsol": 1.091, "RPBE": 1.082}, {"member": "Ga", "r²SCAN+rVV10": 1.087, "PBEsol": 1.014, "RPBE": 1.035}, {"member": "Ge", "r²SCAN+rVV10": 0.42, "PBEsol": 0.374}, {"member": "Ru", "r²SCAN+rVV10": 1.716, "PBEsol": 1.699, "RPBE": 1.684}, {"member": "Pd", "r²SCAN+rVV10": 0.95, "PBEsol": 0.925, "RPBE": 0.838}, {"member": "Ag", "note": "Its own record lists a doubt, and the adatom is only metastable on the surface. A rearranged structure has an adsorption energy of -8.93 eV in r²SCAN+rVV10.", "r²SCAN+rVV10": 1.726, "PBEsol": 1.791, "RPBE": 1.41}, {"member": "In", "r²SCAN+rVV10": 2.392, "PBEsol": 2.342, "RPBE": 2.074}, {"member": "Sn", "r²SCAN+rVV10": 2.143, "PBEsol": 2.16, "RPBE": 1.895}, {"member": "Ir", "r²SCAN+rVV10": 1.784, "PBEsol": 1.659, "RPBE": 1.536}, {"member": "Pt", "r²SCAN+rVV10": 1.158, "PBEsol": 1.126, "RPBE": 0.945}, {"member": "Au", "note": "Its own record lists a doubt, and the adatom is only metastable on the surface. A rearranged structure has an adsorption energy of -8.58 eV in r²SCAN+rVV10.", "r²SCAN+rVV10": 0.92, "PBEsol": 0.924, "RPBE": 0.817}, {"member": "Pb", "note": "Its own record lists a doubt, and the adatom is only metastable on the surface. A rearranged structure has an adsorption energy of -8.38 eV in r²SCAN+rVV10.", "r²SCAN+rVV10": 1.666, "PBEsol": 1.721, "RPBE": 1.457}], "agreement": {"margin": 0.02, "all methods": {"on_each_member's_sign": {"agree": 19, "disagree": 0}, "on_each_pair's_order": {"agree": 141, "disagree": 26, "too_close_to_tell": 4}}, "PBEsol against r²SCAN+rVV10": {"on_each_member's_sign": {"agree": 19, "disagree": 0}, "on_each_pair's_order": {"agree": 144, "disagree": 21, "too_close_to_tell": 6}, "mean_difference": -0.118, "mean_absolute_difference_as_percent_of_the_mean_size": 9.0, "mean_absolute_difference_in_changes_between_members_as_percent_of_their_mean_size": 30.0}, "RPBE against r²SCAN+rVV10": {"on_each_member's_sign": {"agree": 18, "disagree": 0}, "on_each_pair's_order": {"agree": 142, "disagree": 8, "too_close_to_tell": 3}, "mean_difference": -0.179, "mean_absolute_difference_as_percent_of_the_mean_size": 11.8, "mean_absolute_difference_in_changes_between_members_as_percent_of_their_mean_size": 21.9}}}]}